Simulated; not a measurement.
{"formula": "La2ScGe2", "space_group": "Immm", "property": "plasma frequency and Fermi velocity", "method": {"name": "r²SCAN", "program": "The DFT code and BoltzTraP2 26.3.1", "known_error": "In our tests on 28 metals, its plasma frequencies missed the measured ones by 13% in the median and were mostly too high, most of all in the magnets Fe and FeSn, at 1.7 and 2.6 times the measured."}, "notes": ["BoltzTraP2 interpolated the bands from 257 irreducible k-points. The sums over the Fermi surface are at 300 K, without spin–orbit coupling. The plasma frequency is Drude's, unscreened. All electrons are taken to have one mean free path λ, which isn't calculated. Correlations that make electrons heavier are left out.", "These are the figures of the magnetic order that is given, and can change much with that order.", "The remaining notes are on the crystal's structure and ground state.", "r²SCAN can give a metal moments that are too large, or that the real one lacks, and can choose the wrong order."], "caution": "The crystal's structure or ground state is in some doubt; see the notes after the results.", "values": {"plasma_frequency_eV": 1.81, "rms_fermi_velocity_1e5_m_per_s": 2.84, "resistivity_times_mean_free_path_1e-16_ohm_m2": 49.2, "lowest_plasma_frequency_eV": 1.14, "highest_plasma_frequency_eV": 2.58, "resistivity_times_mean_free_path_along_best_axis_1e-16_ohm_m2": 29.6, "resistivity_times_mean_free_path_along_worst_axis_1e-16_ohm_m2": 83.2}, "structure": {"cell": {"a": 4.34, "b": 6.31, "c": 9.694}, "sites": [["La", "4i", 0, 0, 0.2983], ["Sc", "2b", 0, 0.5, 0.5], ["Ge", "4g", 0, 0.2786, 0]], "relaxed_in": "r²SCAN", "starting_structure": "a calculated one from the Alexandria database"}, "ground_state": {"method": "r²SCAN", "program": "dft", "energy_above_hull_meV_per_atom": 68, "magnetic_order": "antiferromagnetic"}, "notes_on_the_results": {"notes": ["The plasma frequency is 2.58 eV along b, 1.37 along a and 1.14 along c, with a root mean square of 1.81. On their own k-mesh, these sums have 0.41 states per eV and atom at the Fermi level.", "The resistivity times λ is 29.6 × 10⁻¹⁶ Ω m² along b, 66.0 along a and 83.2 along c, with a harmonic mean of 49.2.", "The remaining notes are on the crystal's structure and ground state.", "Another structure of this formula, one from Alexandria in space group P4/mbm, lies 7 meV per atom below the crystal.", "In its magnetic order, a distortion shifts atoms by up to 0.01 Å, which is averaged out in the structure that is given."]}, "run_times": {"this_property": ["r²SCAN single point with band energies, 3 runs (10 atoms, 384 k-points, spin-polarised): from 40 s (bands at 82 k-points) to 1.7 min (bands at 320 k-points) on 16 vCPUs (AMD EPYC), summing to 3.2 min.", "BoltzTraP2, band interpolation and Boltzmann transport, 2 runs (10 atoms, 12 bands): 4 s (82 irreducible k-points) and 5 s (257 irreducible k-points) on 4 vCPUs (AMD EPYC).", "Together these used 52 vCPU-minutes."]}}